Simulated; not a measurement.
{"material": "amorphous B₇₂N₁₄C₇H₇ at 2.452 g/cm³", "family": "covalent amorphous films", "design": {"base": "B", "second": "H", "second_percent": 7, "third": "N", "third_percent": 14, "fourth": "C", "fourth_percent": 7, "packing": 90}, "nominal_atomic_percent": {"B": 72.0, "C": 7.0, "H": 7.0, "N": 14.0}, "method": "One cell of this glass, which learned potentials quenched from the melt and DFT then relaxed. One cell's values scatter about the glass's. Springs hindered gas molecules from forming while it was hot, and where there is Si they also hinder any O from bonding to C or H. The density is an input. So fast a quench leaves far more dangling bonds than a real film has, and the composition may really crystallise or unmix. VASP then calculated the cells in r²SCAN+rVV10 at one k-point, without spin. A cell counts as relaxed if no force is over 0.15 eV/Å. A learned potential proposes how the ions follow a strain or a field, and directions in which it slides are pinned. That can leave one cell's modulus a fifth too high. The moduli are Voigt's averages, an upper bound. Neighbours are counted within 0.4 Å of the sum of their covalent radii but not across four-membered rings, and their means are over the atoms other than hydrogen. The mean bond length averages each kind of bond's median, and leaves out bonds to hydrogen. The formation energy is from the elements' crystals and molecules, whose runs had their own cutoff and k-meshes, with no correction. The electrons' responses are plain r²SCAN's. The spectrum is of independent electrons on a finer mesh, with the empty bands raised by HSE06's shift. The index is at 633 nm, from ε∞ in a finite field, with that spectrum's dispersion. A defect's absorption can pull a cell's index below √ε∞.", "check_against_measurements": {"summary": "Against measurements on deposited films, at their measured densities, this method's mean error, and its root-mean-square error in a change, were: Young's modulus 15% high and 31% (9 cases, and 4 with no value); index 31% high and 76% (10 cases, and 7 with no value); dielectric constant κ 4% low and 23% (13 cases, and 1 with no value). Over amorphous materials of all sorts, they were 1% high and 2% for 50 bond lengths, and 1% high and 13% for 53 coordination numbers. The index did no better than predicting no change. No formation energy or thermal conductivity was compared.", "properties": {"Young's modulus": {"bar": "missed, with an error in a change of 31%, against a bar of 22% and 143% for predicting no change", "least_change_taken_as_resolved": "37%"}, "dielectric constant κ": {"bar": "missed, with an error in a change of 23%, against a bar of 15% and 40% for predicting no change", "least_change_taken_as_resolved": "27%"}, "mean bond length": {"bar": "missed, with an error in a change of 2.7% among films, against a bar of 2% and 22% for predicting no change", "least_change_taken_as_resolved": "4%"}, "mean coordination number": {"bar": "missed, with an error in a change of 13% (15% among films), against a bar of 10% and 69% for predicting no change", "least_change_taken_as_resolved": "17%"}}, "failed": {"refractive index": "an error in a change of 76%, against a bar of 3.5% and 18% for predicting no change"}}, "atoms_in_the_cell": {"B": 75, "C": 8, "H": 7, "N": 14}, "density_g_per_cm3": 2.452, "youngs_modulus_gpa": 348.11, "mean_coordination": 4.845, "mean_bond_length_angstrom": 1.697, "formation_energy_ev_per_atom": -0.051, "pressure_gpa": 3.215, "bulk_modulus_gpa": 198.657, "shear_modulus_gpa": 144.091, "hse06_gap_between_levels_at_gamma_ev": 1.221, "failures": ["It gave no response to a field. Its ε∞ was very uneven or far too large, as a level in the gap can make it, and is left out."], "structure_from_the_learned_potential": {"cubic_cell_side_angstrom": 9.092, "positions_angstrom": {"B": [[8.65, 7.144, 2.702], [0.399, 4.79, 8.227], [1.066, 1.064, 8.731], [2.399, 3.271, 4.369], [6.246, 4.059, 4.663], [5.781, 7.147, 4.542], [0.614, 2.063, 2.566], [5.877, 1.516, 6.705], [3.486, 6.98, 7.253], [6.594, 7.962, 0.455], [5.875, 8.245, 3.195], [0.533, 8.672, 5.32], [2.539, 4.451, 1.482], [8.99, 2.291, 6.391], [8.876, 3.581, 3.185], [4.284, 1.626, 6.162], [8.725, 1.834, 0.659], [5.408, 3.024, 3.567], [2.349, 5.124, 6.003], [2.673, 2.418, 2.942], [8.521, 3.238, 7.756], [8.554, 7.847, 4.298], [0.303, 1.263, 4.968], [3.094, 5.632, 3.773], [6.867, 0.397, 5.752], [0.732, 0.545, 1.369], [8.426, 6.089, 4.082], [6.66, 5.647, 4.211], [2.719, 8.722, 4.584], [4.375, 8.793, 8.626], [7.157, 0.236, 7.525], [7.694, 8.633, 3.009], [5.071, 6.391, 8.944], [5.286, 0.882, 1.411], [4.466, 5.539, 2.46], [0.954, 3.256, 8.835], [7.15, 3.136, 3.388], [7.682, 4.111, 1.972], [7.415, 5.833, 2.614], [2.048, 0.934, 2.396], [2.248, 7.031, 2.213], [3.26, 0.234, 6.428], [5.406, 4.132, 0.648], [8.409, 0.656, 6.372], [3.15, 8.539, 2.475], [0.416, 4.665, 4.359], [8.254, 0.906, 2.153], [3.472, 0.853, 3.433], [3.542, 2.405, 0.141], [7.35, 6.878, 5.238], [6.214, 2.956, 1.897], [6.728, 3.24, 6.051], [7.004, 7.433, 1.985], [7.946, 6.861, 7.871], [4.804, 4.595, 3.792], [0.141, 3.442, 1.457], [8.689, 1.445, 7.884], [7.36, 5.331, 0.792], [7.62, 1.842, 5.332], [6.875, 1.522, 1.043], [4.706, 3.766, 2.163], [5.913, 2.905, 7.928], [3.289, 2.943, 5.822], [8.983, 5.582, 5.943], [2.551, 1.744, 6.889], [4.011, 2.332, 4.291], [4.016, 4.543, 7.68], [8.37, 1.884, 3.656], [3.132, 7.1, 4.689], [1.526, 2.385, 5.609], [6.065, 1.346, 8.549], [0.415, 3.838, 5.978], [5.785, 6.482, 2.923], [0.531, 5.873, 0.889], [1.861, 0.666, 5.527]], "C": [[0.978, 5.013, 6.827], [6.887, 8.393, 4.603], [3.335, 3.143, 1.637], [4.666, 0.057, 2.613], [1.23, 4.504, 0.704], [2.139, 2.192, 8.407], [7.075, 3.787, 7.463], [1.157, 8.719, 0.129]], "H": [[4.234, 0.518, 5.557], [0.647, 8.211, 6.438], [0.374, 8.072, 8.88], [2.113, 8.236, 0.24], [4.785, 7.17, 5.234], [1.811, 7.133, 6.196], [6.9, 4.84, 7.483]], "N": [[2.051, 4.752, 4.476], [7.37, 8.07, 8.314], [5.167, 7.773, 0.162], [7.947, 6.437, 6.506], [3.018, 5.74, 2.146], [6.018, 5.405, 0.302], [3.444, 4.237, 6.459], [2.694, 6.611, 6.067], [8.5, 5.847, 8.932], [4.64, 3.513, 8.565], [4.026, 5.948, 8.076], [4.541, 1.061, 0.106], [0.815, 6.821, 1.925], [3.644, 8.37, 7.463]]}}, "structure_relaxed_by_dft": {"cubic_cell_side_angstrom": 9.092, "positions_angstrom": {"B": [[8.639, 7.165, 2.671], [0.345, 4.8, 8.173], [1.186, 1.036, 8.459], [2.451, 3.265, 4.359], [6.455, 4.071, 4.64], [5.815, 7.172, 4.562], [0.586, 2.032, 2.422], [5.8, 1.184, 6.898], [3.48, 6.973, 7.266], [6.605, 7.942, 0.449], [5.841, 8.261, 3.202], [0.583, 8.671, 5.264], [2.52, 4.442, 1.516], [8.847, 2.374, 6.384], [8.906, 3.609, 3.115], [4.303, 1.586, 6.167], [8.436, 1.899, 0.506], [5.438, 3.036, 3.656], [2.333, 5.113, 6.019], [2.68, 2.418, 2.963], [8.429, 3.122, 8.038], [8.567, 7.876, 4.272], [0.275, 1.306, 4.973], [3.127, 5.663, 3.794], [6.875, 0.434, 5.755], [0.723, 0.365, 1.422], [8.448, 6.105, 4.048], [6.69, 5.686, 4.182], [2.576, 8.735, 4.65], [4.357, 8.805, 8.6], [7.166, 0.198, 7.522], [7.672, 8.666, 2.979], [5.06, 6.417, 8.954], [5.164, 0.86, 1.44], [4.488, 5.533, 2.493], [1.066, 3.358, 8.726], [7.181, 3.132, 3.37], [7.679, 4.153, 1.967], [7.436, 5.871, 2.606], [1.997, 0.933, 2.448], [2.24, 7.015, 2.218], [3.225, 0.215, 6.397], [5.359, 4.167, 0.702], [8.447, 0.626, 6.356], [3.049, 8.522, 2.577], [0.5, 4.701, 4.285], [8.292, 0.885, 2.035], [3.454, 0.866, 3.434], [3.514, 2.421, 0.185], [7.401, 6.912, 5.228], [6.222, 2.962, 1.922], [7.487, 3.44, 5.974], [6.991, 7.441, 1.984], [7.941, 6.855, 7.864], [4.949, 4.644, 3.878], [0.087, 3.446, 1.369], [8.699, 1.393, 7.884], [7.353, 5.272, 0.73], [7.646, 1.842, 5.227], [6.764, 1.552, 1.024], [4.713, 3.764, 2.243], [5.858, 2.851, 8.051], [3.284, 2.958, 5.842], [8.897, 5.511, 5.937], [2.512, 1.745, 6.887], [4.073, 2.302, 4.38], [4.011, 4.555, 7.715], [8.414, 1.863, 3.569], [3.041, 7.125, 4.714], [1.496, 2.448, 5.575], [5.912, 1.268, 8.613], [0.284, 3.853, 5.839], [5.8, 6.515, 2.923], [0.514, 5.882, 0.871], [1.802, 0.747, 5.591]], "C": [[0.947, 4.98, 6.786], [6.893, 8.426, 4.593], [3.323, 3.146, 1.675], [4.616, 0.037, 2.643], [1.208, 4.503, 0.721], [2.143, 2.257, 8.427], [7.032, 3.666, 7.516], [1.286, 8.8, 0.079]], "H": [[4.218, 0.527, 5.499], [0.566, 8.139, 6.367], [0.601, 8.052, 8.788], [2.262, 8.368, 0.267], [4.889, 7.2, 5.323], [1.79, 7.077, 6.27], [6.826, 4.724, 7.582]], "N": [[2.103, 4.769, 4.472], [7.405, 8.069, 8.323], [5.174, 7.802, 0.133], [7.902, 6.42, 6.514], [3.023, 5.732, 2.151], [5.994, 5.417, 0.314], [3.453, 4.242, 6.492], [2.681, 6.594, 6.088], [8.501, 5.842, 8.903], [4.609, 3.509, 8.625], [3.982, 5.954, 8.126], [4.402, 1.057, 0.162], [0.81, 6.836, 1.882], [3.635, 8.36, 7.433]]}}, "run_times": ["melt and quenches on learned NEPs in LAMMPS, and an anneal on PET-MAD-S 1.6, 6 runs (103 to 108 atoms): 5,021 to 6,035 s each on 4 vCPUs (AMD EPYC).", "r²SCAN+rVV10 relaxation in VASP, 6 runs (103 to 108 atoms): 412 to 808 s each on 16 vCPUs (AMD EPYC, Intel Xeon).", "r²SCAN response to a field in VASP, 2 runs (104 to 105 atoms): 471 to 995 s each on 16 vCPUs (AMD EPYC).", "r²SCAN+rVV10 force constants in VASP, 2 runs (104 to 105 atoms): 566 to 919 s each on 16 vCPUs (AMD EPYC).", "r²SCAN+rVV10 elastic constants in VASP, 6 runs (103 to 108 atoms): 461 to 1,312 s each on 16 vCPUs (AMD EPYC, Intel Xeon).", "HSE06 levels in VASP, 4 runs (104 to 108 atoms): 33 to 73 s each on 16 vCPUs (AMD EPYC, Intel Xeon).", "r²SCAN optical spectrum in VASP, 4 runs (104 to 108 atoms): 160 to 363 s each on 16 vCPUs (AMD EPYC, Intel Xeon).", "r²SCAN response to a field in VASP, with no result, 2 runs: 2,317 to 2,466 s each on 16 vCPUs (AMD EPYC, Intel Xeon)."]}